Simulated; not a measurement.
{"formula": "CoNi7Cu4", "space_group": "P-3m1", "property": "magnetocrystalline anisotropy and orbital moments", "method": {"name": "r²SCAN with spin–orbit coupling, in the projected form, by second variation, summed by tetrahedra", "program": "dft", "known_error": "On 20 ferromagnetic metals in our tests, given their measured structures and orders, it had the measured easy direction for 16 and the anisotropy constant within a factor of two for 10, but another order can reverse its sign. r²SCAN has no unique form for spins that can tilt. On 60 random magnets with small cells, in the DFT code but with smearing, older PAW data and coarser k-meshes, the spin–orbit part in its multicollinear form, which we trust less, differed from the projected form's by a median of 21%, and had the other sign for 6. In the projected form, second variation came within 10% of self-consistent runs for 56 of the 58 of those that had both."}, "notes": ["These values belong to the calculated collinear order, which may well not be the real one, and another order would have others.", "The anisotropy is for 0 K, and includes the dipolar energy. We haven't tested the orbital moments against measurements.", "An element's sites are numbered as they come in the structure.", "The remaining notes are on the crystal's structure and ground state.", "r²SCAN puts the magnetic metals Cr, Fe and Co too low in energy beside many of their compounds, so one that has been made can seem unstable, most of all where that element is among its competing phases.", "r²SCAN can give a metal moments that are too large, or that the real one lacks, and can choose the wrong order."], "caution": "The crystal's structure or ground state is in some doubt; see the notes after the results.", "values": {"anisotropy_constant_MJ_per_m3": -0.24, "anisotropy_energy_meV_per_magnetic_atom": -0.028, "easy_plane_at_right_angles_to": "c", "direction_is_clear_of_the_k_point_error": true, "field_that_turns_it_out_of_the_plane_T": 1.1, "spin_magnetisation_T": 0.55, "orbital_moments_μB": {"spins along c": {"Co": 0.081, "Ni1": 0.045, "Ni2": 0.054, "Ni3": 0.048, "Ni4": 0.051}, "spins along a": {"Co": 0.078, "Ni1": 0.038, "Ni2": 0.052, "Ni3": 0.045, "Ni4": 0.053}}}, "structure": {"cell": {"a": 2.474, "c": 24.446}, "sites": [["Co", "1a", 0, 0, 0], ["Ni", "1b", 0, 0, 0.5], ["Ni", "2c", 0, 0, 0.2509], ["Ni", "2d", "1/3", "2/3", 0.0818], ["Ni", "2d", "1/3", "2/3", 0.332], ["Cu", "2d", "1/3", "2/3", 0.5836], ["Cu", "2d", "1/3", "2/3", 0.8333]], "relaxed_in": "r²SCAN", "starting_structure": "a calculated one from the Alexandria database"}, "ground_state": {"method": "r²SCAN", "program": "dft", "energy_above_hull_meV_per_atom": 39, "magnetic_order": "ferromagnetic", "kind_of_order_is_decided_in_this_method": false}, "notes_on_the_results": {"notes": ["Spin–orbit coupling is added to the collinear state by second variation. In r²SCAN the spin moments within atomic spheres are Co 2.00, Ni1 0.46, Ni2 0.70, Ni3 0.71, Ni4 0.72 μB. The magnetic atoms are taken to be those of Co, Ni2, Ni3 and Ni4.", "The spins lie in the plane at right angles to c. Along c they cost 0.0281 meV per magnetic atom more, so K = −0.244 MJ/m³, to within about 0.037 from the k-points and how they are summed.", "In meV per magnetic atom, the energy along a less that along c is made of −0.0190 from spin–orbit coupling in second variation with smearing, +0.0040 from removing the smearing and −0.0132 from the dipolar fields between the atoms (without a sample's shape). Half the change in each element's spin–orbit energy is Co +0.0184, Ni −0.0433, Cu +0.0057. That splits what two elements cause together equally between them, and would add up to the first part if second order were exact.", "Orbital moments are means over a site's atoms, projected on orthogonalised (Löwdin) atomic orbitals, in second variation, and positive where parallel to the atom's spin.", "As a magnet it has no easy axis, and so no magnetic hardness.", "The dipolar part is summed over the spin density of the run without spin–orbit coupling. It leaves out each atom's field on itself, taking an atom to be all the points that lie nearest to it. With touching spheres as the atoms, it would be −0.0130 meV per magnetic atom, in place of −0.0132.", "In its projected form, r²SCAN sees the spin density only along the direction that is being tested, so a tilt of the spins away from that direction has no exchange field.", "The finest k-mesh has 3,528 points. The directions' energies are summed on it by tetrahedra, which have no smearing but converge more slowly with the k-mesh. The density, the spin and orbital moments and the elements' shares have a Gaussian smearing of 0.1 eV. The PAW data and the cutoff, of 561 eV, are the defaults of the DFT code.", "The remaining notes are on the crystal's structure and ground state.", "The magnetic order is undecided, since the lowest states are too close to rank with confidence."]}, "run_times": {"this_property": ["r²SCAN single point (12 atoms, 441 k-points, spin-polarised): 72 s on 4 vCPUs (Intel Xeon).", "NumPy and SciPy, dipolar sum over the spin density: 5 s on 4 vCPUs (Intel Xeon).", "r²SCAN single point with force-theorem magnetic anisotropy, continued from the converged state (12 atoms, 441 k-points, 3,528-point k-mesh for the non-self-consistent bands, spin-polarised): 6.0 min on 4 vCPUs (Intel Xeon).", "Together these used 29 vCPU-minutes."]}}